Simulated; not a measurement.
{"formula": "ZnO", "space_group": "P6_3mc", "property": "the gap in a hybrid made for molecules, with unscreened exchange at long range", "method": {"name": "a long-range corrected hybrid, starting from the crystal as relaxed in r²SCAN", "program": "dft", "settings": {"hybrid": "CAM-B3LYP"}, "run_in": "CAM-B3LYP", "as_run": ["The DFT code calculated the crystal as relaxed in r²SCAN, with no atom moved, in CAM-B3LYP, which has 19% exact exchange at short range and 65% at long range, with parameters fitted to molecules."], "in_general": "CAM-B3LYP (Yanai et al., 2004) and LC-ωPBE (Vydrov and Scuseria, 2006) lack a crystal's screening. Spin–orbit coupling and zero-point motion are left out. Allowing for those, in our tests CAM-B3LYP's gaps were 1 to 3 eV too wide in semiconductors and main-group oxides, and LC-ωPBE's 4 to 5, reaching 5 and 7 with partly filled d shells. CAM-B3LYP was within about 1 eV in alkali halides and alkaline-earth fluorides. The DFT code gives the levels and the moments. Our own scripts find the band edges, taking levels between the k-mesh's points from a like hybrid of shorter range."}, "notes": ["The DFT code calculated the crystal as relaxed in r²SCAN, with no atom moved, in CAM-B3LYP, which has 19% exact exchange at short range and 65% at long range, with parameters fitted to molecules."], "values": {"band_gap_by_CAM-B3LYP_in_eV": 5.6}, "structure": {"cell": {"a": 3.236, "c": 5.21}, "sites": [["Zn", "2b", "1/3", "2/3", 0], ["O", "2b", "1/3", "2/3", 0.3798]], "relaxed_in": "r²SCAN", "starting_structure": "a measured one from the Crystallography Open Database"}, "notes_on_the_results": {"notes": ["Band gap (CAM-B3LYP): 5.60 eV, direct, at Γ. r²SCAN's own gap is 1.24 eV, and direct."]}, "run_times": {"this_calculation": ["CAM-B3LYP single point (4 atoms, 405 k-points): 8 s on 16 vCPUs (Intel Xeon).", "The DFT code, double-range-separated hybrid single point with band energies (4 atoms, 405 k-points, bands at 1 k-point): 14 s on 16 vCPUs (Intel Xeon).", "Together these used 5.9 vCPU-minutes."]}}